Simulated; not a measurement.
{"formula": "Cs2RbGaO3", "space_group": "C2/m", "property": "spin–orbit splittings at the band edges", "method": {"name": "r²SCAN with spin–orbit coupling", "program": "dft", "known_error": "In our tests on 11 semiconductors with no atom heavier than tellurium, r²SCAN's split-off energies were typically 5% under the measured ones (in Carrier and Wei, arXiv:cond-mat/0403409), while its gaps are usually too narrow, and its spin splittings have had only one test against measurement (Sakano et al., arXiv:1205.3005)."}, "notes": ["The bands, and so the gap, were made self-consistent with spin–orbit coupling, with no atom moved.", "The crystal has an inversion, which with time reversal keeps every level twofold, so no band's spins are split.", "The remaining notes are on the crystal's structure and ground state.", "The gap in r²SCAN is typically 20 to 30% too narrow, by our tests."], "values": {"r²SCAN_gap_without_the_coupling_eV": 3.3, "r²SCAN_gap_with_the_coupling_eV": 3.3, "valence_top_at": "Γ", "conduction_bottom_at": "Γ", "valence_spin_splitting_meV": 0, "valence_spin_splitting_coefficient_α_eV_Å": 0, "conduction_spin_splitting_meV": 0, "conduction_spin_splitting_coefficient_α_eV_Å": 0}, "structure": {"cell": {"a": 7.41, "b": 11.827, "c": 7.432, "beta": 105.67}, "sites": [["Cs", "4g", 0, 0.2343, 0], ["Cs", "4i", 0.1364, 0, 0.3442], ["Rb", "4h", 0, 0.2862, 0.5], ["Ga", "4i", 0.3543, 0, 0.8368], ["O", "4i", 0.3756, 0, 0.1011], ["O", "8j", 0.2449, 0.1286, 0.7142]], "relaxed_in": "r²SCAN", "starting_structure": "a calculated one, made by putting other elements into a structure from the Materials Project or the Crystallography Open Database and relaxing it with the learned potential PET-OMat"}, "ground_state": {"method": "r²SCAN", "program": "dft", "energy_above_hull_meV_per_atom": 10, "magnetic_order": "none"}, "notes_on_the_results": {"notes": ["Without the coupling, neither edge is a threefold level that lies clear of the other bands, so no split-off energy is given."]}, "run_times": {"this_property": ["r²SCAN+SOC single point with band energies (14 atoms, 30 k-points, with a search for the band edges over many further k-points): 21 s on 16 vCPUs (Intel Xeon)."]}}